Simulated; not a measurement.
{"formula": "Ti4BN2", "space_group": "Cmcm", "property": "orbital make-up of the electronic states", "method": {"name": "r²SCAN, with Löwdin's projections of the states", "program": "our DFT code", "known_error": "In our tests on 61 crystals, our DFT code and VASP agreed within 0.05 eV on a centre and 1 point on a share nine times in ten, but another choice of orbitals often changes a share by 10 to 60% of itself, and typically moves a centre by 0.1 eV, or by 0.3 for an early metal's d and 0.7 for a metal's p."}, "notes": ["Our DFT code projects the states on free atoms' orbitals, made orthogonal by Löwdin's method, and our own script averages over energy, so counts and shares are approximate.", "A shell's centre is the mean energy of the middle 80% of its filled states, over all its element's atoms, and its marks are the means around their 10% and 90% points. Its count includes its share of the bonds, so a formally empty shell has one too.", "What a shell has below the lowest energy that is counted, as in the 2s bands of N, O and F, is left out, so its count can be short.", "Energies are from the Fermi level, and states are counted down to −12 eV. A shell may have gaps between its marks, so its centre is a mean and needn't be a level. Weight in a distant band can pull a mark far out, and the centre too.", "Densities of states are of both spins, and are converged to about 5%, except beside narrow peaks and in dips. Those at the Fermi level are averaged over about 0.1 eV, so beside a steep edge they take in its tail.", "The rest of the states lies in shells that aren't named, such as most elements' outer s, or in no orbital, as between the atoms. Most metals' empty p shells aren't projected on, so their neighbours' counts and shares take in part of that weight."], "structure": {"cell": {"a": 3.047, "b": 9.879, "c": 10.212}, "sites": [["Ti", "4a", 0, 0, 0], ["Ti", "4c", 0, 0.4421, 0.25], ["Ti", "8f", 0, 0.2697, 0.6158], ["B", "4c", 0, 0.1064, 0.25], ["N", "8f", 0, 0.3642, 0.0632]], "relaxed_in": "r²SCAN", "starting_structure": "a calculated one from the Alexandria database"}, "values": {"filled_shells": {"Ti 3d": {"electrons_per_atom": 2.7, "centre_eV": -2.55, "lower_mark_eV": -6.0, "upper_mark_eV": -0.4}, "B 2p": {"electrons_per_atom": 2.7, "centre_eV": -2.43, "lower_mark_eV": -4.3, "upper_mark_eV": -1.2}, "N 2p": {"electrons_per_atom": 4.1, "centre_eV": -5.26, "lower_mark_eV": -6.5, "upper_mark_eV": -4.0}}, "states_at_the_fermi_level_per_eV_per_atom": 0.36, "mean_states_per_eV_per_atom_in_ranges_from_the_fermi_level": {"−1.5 to 0 eV": 0.51, "−0.3 to 0 eV": 0.48, "0 to 0.3 eV": 0.4, "0 to 1.5 eV": 0.48}, "shares_at_the_fermi_level_percent": {"Ti 3d": 87, "B 2p": 5, "N 2p": 4, "the rest": 4}, "states_at_the_fermi_level_per_eV_per_atom_of_its_element": {"Ti 3d": 0.54, "B 2p": 0.13, "N 2p": 0.05}}, "ground_state": {"method": "r²SCAN", "program": "our DFT code", "energy_above_hull_meV_per_atom": 26, "magnetic_order": "none"}, "notes_on_the_results": {"notes": ["Within 1.5 eV of the Fermi level the density of states, per eV and atom and averaged over about 0.1 eV, is highest (0.76) at the upper end of that range. Within 1.5 eV of the Fermi level it is lowest (0.30) at +0.40 eV."]}, "run_times": {"this_property": ["Our DFT code, r²SCAN single point with density of states (14 atoms, 576 k-points, 3,388-point k-mesh for the density of states): 36 s on 16 vCPUs (AMD EPYC)."]}}